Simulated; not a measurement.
{"formula": "Na2O", "space_group": "Fm-3m", "property": "Seebeck coefficient against doping and temperature", "of": {"carriers": "electrons"}, "method": {"name": "Boltzmann equation at a constant relaxation time, on HSE06's bands with spin–orbit coupling, as our own script fitted them to its levels and r²SCAN's", "program": "The DFT code and BoltzTraP2 26.3.1", "known_error": "In our only tests with gaps over 1 eV in r²SCAN, on three oxides and TiCoSb, whose gaps reach 2.2 eV, it fell short of all 14 measured coefficients, typically by a third."}, "notes": ["BoltzTraP2 interpolated the bands from 124 k-points that symmetry leaves distinct, and misses further points near the edges by about 1 meV.", "Each mass is that of one parabolic band with as many electrons and the same conductivity or Seebeck coefficient.", "While one sign of carrier conducts, the coefficient depends on how the relaxation time changes with energy, and not on its length. The second set of values has scattering in proportion to the density of states, which in doped crystals missed measurements by more, nearly always falling short, and sometimes had the wrong sign.", "The highest power factor is sought among the dopings of 10¹⁷ to 10²¹ per cm³ that give the coefficient the carriers' own sign, and leave the Fermi level within 0.5 eV of the gap.", "Doping only moves the Fermi level in the static crystal's bands, which is crude at 10²¹ per cm³. Phonon drag and polarons are left out, and whether the crystal can be so doped or so heated isn't calculated.", "The remaining notes are on the crystal's structure and ground state.", "The gap in r²SCAN is typically 20 to 30% too narrow, by our tests."], "caution": "Some of these results are doubtful; see the notes after them.", "structure": {"cell": {"a": 5.498}, "sites": [["Na", "8c", 0.25, 0.25, 0.25], ["O", "4a", 0, 0, 0]], "relaxed_in": "r²SCAN", "starting_structure": "a measured one from the Crystallography Open Database"}, "values": {"net_doping_per_cm3": [1e+18, 1e+19, 1e+20, 1e+21], "seebeck_coefficient_microvolt_per_K": {"300 K": [-368, -181, -53, null], "600 K": [-458, -264, -100, null], "900 K": [-511, -315, -138, null]}, "seebeck_coefficient_with_scattering_by_density_of_states_microvolt_per_K": {"300 K": [-318, -140, -32, null], "600 K": [-409, -217, -66, null], "900 K": [-461, -266, -97, null]}, "conductivity_over_relaxation_time_1e18_per_ohm_m_s": {"300 K": [0.074, 0.73, 6.9, null], "600 K": [0.072, 0.71, 6.8, null], "900 K": [0.07, 0.69, 6.7, null]}, "fermi_level_above_the_conduction_band_bottom_eV": {"300 K": [-0.04, 0.03, 0.2, null], "600 K": [-0.15, -0.02, 0.19, null], "900 K": [-0.27, -0.08, 0.17, null]}, "conductivity_mass_in_electron_masses": {"300 K": [0.38, 0.39, 0.41, null], "600 K": [0.39, 0.4, 0.41, null], "900 K": [0.41, 0.41, 0.42, null]}, "seebeck_mass_in_electron_masses": {"300 K": [0.37, 0.38, 0.38, null], "600 K": [0.38, 0.38, 0.39, null], "900 K": [0.38, 0.38, 0.39, null]}, "highest_power_factor_over_relaxation_time_1e10_W_per_m_K2_s": {"300 K": 2.5, "600 K": 7.0, "900 K": 13}, "doping_at_that_power_factor_per_cm3": {"300 K": 2e+19, "600 K": 6e+19, "900 K": 1e+20}, "seebeck_coefficient_at_that_power_factor_microvolt_per_K": {"300 K": -130, "600 K": -132, "900 K": -136}, "gap_of_these_bands_eV": 3.49}, "ground_state": {"method": "r²SCAN", "program": "dft", "energy_above_hull_meV_per_atom": 0, "magnetic_order": "none"}, "notes_on_the_results": {"notes": ["The bands are r²SCAN's, corrected by a fit to HSE06's own levels at 58 k-points. Near the edges the fit misses a point that is left out of it by about 1 meV, on average.", "The bands have a gap of 3.49 eV, against a gap of 2.62 eV in r²SCAN with spin–orbit coupling.", "Within 0.3 eV of their bottom, the conduction bands have minima at Γ (one valley).", "A null Seebeck coefficient at one doping is where the Fermi level would lie over 0.5 eV beyond the gap, which wasn't calculated."]}, "run_times": {"this_property": ["r²SCAN+SOC single point with band energies, 5 runs (3 atoms, 6×6×6 k-mesh): from 5 s (bands at 8 k-points) to 8 s (bands at 94 k-points) on 4 vCPUs (Intel Xeon), summing to 30 s.", "Gaussian-process model of a hybrid's correction to the bands, 3 runs: 1 s each on 4 vCPUs, summing to 3 s.", "HSE06+SOC single point with band energies, 2 runs (3 atoms, 5×5×5 k-mesh, light settings): 8 s (bands at 20 k-points) and 12 s (bands at 28 k-points) on 16 vCPUs (Intel Xeon).", "BoltzTraP2, band interpolation and Boltzmann transport (3 atoms, 4 bands, 124 irreducible k-points): 11 s on 4 vCPUs (AMD EPYC).", "BoltzTraP2, band interpolation and search for valleys (3 atoms, 4 bands, 124 irreducible k-points): 6 s on 4 vCPUs (AMD EPYC).", "Together these used 8.7 vCPU-minutes."]}}